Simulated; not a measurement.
{"fragment": "BCl3", "formula": "BCl3", "face": "W(110)", "about": "Part of a network of reactions for the thermal atomic layer deposition of W on itself. The slab was cut from the crystal at rev-vdW-DF2's lattice (a = 3.172 Å), and is 6.7 Å thick, with its lowest 50% of atoms held. In rev-vdW-DF2's tests of this slab with Cl, CO and an adatom, a finer k-mesh than the energies' moved an energy of adsorption by up to 0.04 eV (2.1%), a wider cell (where the site was the same) by 0.010 eV (0.5%), and more held layers by 0.02 eV (0.8%), where the percentages are of those energies' mean size.", "method": "Plane-wave PAW DFT. rev-vdW-DF2 made the structures and vibrations, from starts that learned potentials proposed, and r²SCAN+rVV10, optB88-vdW and RPBE are single points on those structures. optB88-vdW is close kin to rev-vdW-DF2, so their agreement shows little, and RPBE has no dispersion, so it binds large fragments too weakly. A star marks what is adsorbed. Each fragment is alone in its cell on a clean face, where a film that grows is crowded and rough. Energies are electronic, with no zero-point energy unless they say so. The slab is W64, with its lowest 32 atoms held, in a cell of 1.14 nm² by 25 Å, with a dipole correction. Its k-mesh is 3×3 for structures and 3×3 for energies, which are extrapolated from a Gaussian smearing of 0.2 eV. Each energy had a search for lower electronic states. rev-vdW-DF2's also tested for a magnet, and the other methods have spin only where it found one. Free molecules and solids were relaxed in rev-vdW-DF2 too, in cells and meshes of their own, and each method has one cutoff for them and the slab. Atoms count as bonded within 1.22 times the sum of their covalent radii plus 0.1 Å, and hollows of different stacking aren't told apart. Wavenumbers are with the slab held still, so by the reduced mass the stretch of a bond to one of its atoms is too low, by up to about half where that atom is much the lighter.", "search": "The learned potential PET-MAD relaxed 112 starts, which were made by docking it at random sites. It then tried 64 changes to the lowest. Another learned potential relaxed 144 more starts. DFT relaxed 2 of the proposed structures.", "known_errors": ["Against 9 binding energies of H, O and small molecules on Ru, Rh and Ir, derived from measurements, the mean absolute error was 0.33 eV (29% of the mean size) in rev-vdW-DF2, 0.49 (43%) in r²SCAN+rVV10, 0.33 (29%) in optB88-vdW and 0.29 (25%) in RPBE. In rev-vdW-DF2, all of them were too strong. RPBE's error is mostly that of NH₃ and two alkanes, which it binds too weakly or not at all. In rev-vdW-DF2, 7 differences between them of over 0.2 eV (0.61 on average) were 25% off, and 100% had the right sign. So rev-vdW-DF2 missed our pass mark (0.2 eV and 25%, with differences under 50% off and 85% right in sign). Trends between faces are barely tested. No measured case had a halogen, a precursor or a large ligand, or was on Mo or a compound.", "A random 75 early fragments were searched again, about three times as hard and from another seed. In rev-vdW-DF2 that found a state over 0.1 eV lower (3% of a mean formation energy) in 6 of them, by at most 0.8 eV. The larger ones among them had had about 50 to 65 starts on PET-MAD, where later ones have 112."], "first_starts_that_became_something_else_on_PET-MAD": {"BCl2* + Cl*": 22, "BCl* + 2 Cl*": 7}, "adsorption_energy_eV": {"reaction": "BCl3(g) → BCl3*", "rev-vdW-DF2": -2.1, "r²SCAN+rVV10": -2.39, "optB88-vdW": -2.01, "RPBE": -0.9, "range": "1.49 eV, 81% of their mean size (0.38 eV without RPBE)", "signs": "agree"}, "formation_energy_eV": {"reaction": "3 HCl(g) + BH3(g) → BCl3* + 3 H2(g)", "rev-vdW-DF2": -4.51, "r²SCAN+rVV10": -4.8, "optB88-vdW": -4.43, "RPBE": -3.03, "range": "1.77 eV, 42% of their mean size (0.37 eV without RPBE)", "signs": "agree"}, "desorption": {"about": "Whole, by detailed balance with an ideal gas, assuming that every collision sticks with no barrier, on 15 sites a nm². It may react sooner. The adsorbate's atoms vibrate harmonically on a rigid slab, with imaginary modes and those under 50 cm⁻¹ raised to that, which understates the entropy of what is loosely bound.", "°C": [200, 300, 400], "rev-vdW-DF2_zero_point_change_on_adsorbing_eV": -0.01, "free_energy_of_adsorption_at_10_Pa_eV": {"rev-vdW-DF2": [-0.84, -0.58, -0.33], "r²SCAN+rVV10": [-1.13, -0.87, -0.62], "optB88-vdW": [-0.75, -0.49, -0.24], "RPBE": [0.37, 0.62, 0.87]}, "log10_rate_constant_per_s": {"rev-vdW-DF2": [-5.0, -1.3, 1.3], "r²SCAN+rVV10": [-8.1, -3.8, -0.9], "optB88-vdW": [-4.1, -0.5, 2.0], "RPBE": [7.8, 9.3, 10.3], "range": [15.9, 13.1, 11.2], "range_without_RPBE": [4.0, 3.3, 2.9]}}, "in_rev-vdW-DF2": {"bonded": "Cl to 1 W (×3); B to 3 W", "bonds_to_the_slab_Å": {"Cl1–W(s)": [2.55], "B2–W(s)": [2.38, 2.61, 2.61], "Cl3–W(s)": [2.55], "Cl4–W(s)": [2.61]}, "own_bonds_Å": {"Cl1–B2": 1.89, "B2–Cl3": 1.89, "B2–Cl4": 1.89}, "bader_charge_e": -0.86, "bader_charges_e": {"Cl1": -0.62, "B2": 0.99, "Cl3": -0.62, "Cl4": -0.61}, "work_function_eV": {"clean": 5.02, "with_it": 4.71}, "d_band_centre_of_the_bonded_atoms_when_clean_eV": 0.0, "largest_move_of_a_slab_atom_Å": 0.1, "wavenumbers_cm-1": "65 74 77 164 180 202 203 206 315 465 555 580", "poses_and_their_eV_above_it_on_the_structures_mesh": [["Cl to 1 W (×3); B to 3 W", 0.0], ["Cl to 1 W (×2)", 1.58]], "structure_Å": "Cl1 0.00 0.00 2.64; B2 -1.61 -0.73 1.97; Cl3 -1.76 -2.49 2.64; Cl4 -3.06 0.29 2.64; W(s) -0.01 0.12 0.09; W(s) -1.88 -2.52 0.09; W(s) -2.77 0.09 0.06"}, "run_times": ["a search for a fragment's poses with the learned potential PET-MAD (68 atoms): 250 s on 16 vCPUs (AMD EPYC).", "relaxations with a learned potential, and not DFT (68 atoms): 15 s on one shared H100.", "rev-vdW-DF2 relaxation of a slab, 3 runs (64 to 68 atoms): 78 to 675 s each on 16 vCPUs (AMD EPYC, Intel Xeon).", "rev-vdW-DF2 single point on a slab, with a search for lower electronic states, 3 runs (64 to 68 atoms): 122 to 387 s each on 16 vCPUs (AMD EPYC, Intel Xeon).", "r²SCAN+rVV10 single point on a slab, with a search for lower electronic states, 2 runs (64 to 68 atoms): 151 to 186 s each on 16 vCPUs (AMD EPYC).", "optB88-vdW single point on a slab, with a search for lower electronic states, 2 runs (64 to 68 atoms): 45 to 66 s each on 16 vCPUs (AMD EPYC).", "RPBE single point on a slab, with a search for lower electronic states, 2 runs (64 to 68 atoms): 29 to 49 s each on 16 vCPUs (AMD EPYC).", "rev-vdW-DF2 force constants of an adsorbate by finite differences in the DFT code (68 atoms): 1,463 s on 16 vCPUs (Intel Xeon)."]}